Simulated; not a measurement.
{"formula": "FeO", "space_group": "P2_1/m", "property": "sound speeds, the Debye temperature, and rough estimates of the thermal conductivity", "method": {"name": "Christoffel's equation for sound, starting from the crystal as relaxed in r²SCAN+rVV10", "program": "dft", "in_general": "The elastic constants, from strained cells in the ground state's own method, give the speeds and the Debye temperature. Cahill's model gives the conductivity of a glass, and Slack's formula a rough one for the crystal, with no scattering calculated and the anharmonicity guessed from Poisson's ratio. In our test on 51 measured crystals, with r²SCAN's elastic constants, Slack's was typically off by a factor of 2.6, either way. The ground state's own program gives the stresses. Our own scripts fit the elastic constants to them, and apply the published formulas.", "caveats": ["The ground state's runs didn't search the filling of the open d or f shell, so a state of lower energy, perhaps with a gap, may have been missed.", "Real wüstite lacks some of its Fe. This is ideal FeO, starting from the slightly rhombohedral cell that was measured at 10 K."]}, "structure": {"cell": {"a": 3.013, "b": 2.925, "c": 4.331, "beta": 96.62}, "sites": [["Fe", "2e", 0.1988, 0.25, 0.2149], ["O", "2e", 0.2872, 0.25, 0.7268]], "relaxed_in": "r²SCAN+rVV10", "starting_structure": "a measured one from the Crystallography Open Database"}, "values": {"longitudinal_sound_speed_of_a_polycrystal_in_km/s": null, "shear_sound_speed_of_a_polycrystal_in_km/s": null, "Debye_mean_of_the_sound_speeds_in_km/s": null, "highest_sound_speed_in_any_direction_in_km/s": null, "lowest_sound_speed_in_any_direction_in_km/s": null, "acoustic_impedance_of_a_polycrystal_in_MRayl": null, "Debye_temperature_from_the_elastic_constants_in_K": null, "least_lattice_thermal_conductivity_at_300_K_by_Cahill's_model_in_W/(m_K)": null, "lattice_thermal_conductivity_at_300_K_by_Slack's_formula_in_W/(m_K)": null}, "notes_on_the_results": {"notes": ["Sound, from the elastic constants by the DFT code's r²SCAN+rVV10: not settled. A strained cell lies 3.2 meV per atom lower than it would if its stress were linear in the strain, so the stresses give no reliable elastic constants. That can happen where a strain lets an open shell's orbitals or spins settle into another state, or where the crystal is near an instability."]}, "run_times": {"this_calculation": ["r²SCAN+rVV10 relaxation in a fixed cell for the elastic constants, 9 runs (8 atoms, 4,048 k-points, spin-polarised): from 80 s (3 steps) to 13 min (6 steps) on 16 vCPUs, summing to 56 min.", "r²SCAN+rVV10 single point for the elastic constants (8 atoms, 4,048 k-points, spin-polarised): 48 s on 16 vCPUs (Intel Xeon).", "Together these used 15 vCPU-hours."]}}